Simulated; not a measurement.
{"conductor": "ScAl (CsCl type)", "fault": "Sc-rich antiphase boundary on (1 0 0), with the vector 1/2[1 -1 1]", "series": ["Planar faults in ScAl (CsCl type)", "The transition-metal-rich antiphase boundary on (1 0 0), with the vector 1/2[1 -1 1], in CsCl type conductors"], "method_of_the_energies": "Plane-wave PAW DFT in our DFT code, at 0 K, without vibrations or spin–orbit coupling. The periodic cell has 26 atoms, and two faults about 23 Å apart, which an inversion makes alike. r²SCAN relaxed its atoms (to 0.015 eV/Å, on a coarser mesh, and without the program's test for saddles) and its third vector. The energies are single points on a mesh of 1,056 k-points in the whole zone, in 2 layers along the normal, with a Gaussian smearing of 0.15 eV extrapolated to none, and with the search for lower electronic states on. Those in PBEsol and RPBE are on r²SCAN's structures, scaled evenly to each method's own bulk volume. The plane waves fade out smoothly around 450 eV in r²SCAN, 450 eV in PBEsol and 450 eV in RPBE. The fault's energy is the excess over the perfect crystal, on the same k-points in the plane, so that much of their error cancels. This fault is off the crystal's composition, so its energy depends on the chemical potential of Al. It's given at that of elemental Al, the highest possible, at which the compound needn't be stable. It falls by 1.41 J/m² for each eV by which that potential is lower.", "method_of_the_resistance": "Landauer transmission at zero bias between two semi-infinite perfect crystals, from plane-wave PAW DFT in our DFT code, in r²SCAN, PBEsol and LAK (the meta-GGA of Lebeda, Aschebrock and Kümmel), all on one structure. The junction's potential comes from a slab of 32 atoms, with about 15 Å or more of each crystal, k-points that span 38 Å or more, a Gaussian smearing of 0.1 eV and no search for lower electronic states. The program then solved that slab again with Fermi–Dirac occupations at 300 K, on k-points that it chose for an error of 2% in the resistance (1156 inequivalent ones in r²SCAN, where the table of runs counts the first run's). Each crystal's potential comes from a bulk run of its own. The plane waves fade out smoothly around 330 eV in r²SCAN, 300 eV in PBEsol and 570 eV in LAK. The conductance per area, G, is averaged over the electrons' energies at 300 K, with the atoms at rest, and is summed over 1,867 inequivalent k-points in r²SCAN, which the program refined. With G₁ and G₂ the perfect crystals' ballistic conductances, the specific resistance is 1/G − (1/G₁ + 1/G₂)/2, a formula that takes the arriving electrons' directions to be randomised. 1 fΩ m² is 10⁻¹⁵ Ω m². The junction is one fault of the periodic cell, cut midway to the next on each side, and not relaxed again.", "structure_found_by": "The crystal above a plane was moved by the vector, which has a part along the normal, so that atomic layers are missing or doubled there. The plane's place was chosen to leave it Sc-rich. r²SCAN relaxed that from a shaken start, in its smallest repeat. So it's the sharp fault, with no search for a wider or rebuilt one.", "tests": "For four faults in Cu, Ru and NiAl, a cell about 1.5 times as long, on finer meshes, changed the energy by under 1% and the resistance by under 3%. On 15 ordered grain boundaries in 11 conductors, 25 Å of each crystal in the slab changed the resistance by at most 0.5%. As a second code, SIESTA with TBtrans repeated 21 of our smaller general boundaries and faults in PBEsol, on the same structures and by the same formula. Of those, 9 had guests, and all were drawn at random. Our DFT code's whole resistance differed from SIESTA's by a median 0.9%, and by at most 19%.", "lab_check": "We found no usable measurement of the resistance of a boundary or fault in such a compound. On elemental metals' clean boundaries this method missed its lab check, as in earlier studies, since real polycrystals resisted up to several times as much. These energies haven't been compared with measurements.", "geometry": {"r²SCAN_lattice_constants_A": [3.37, 3.37, 3.37], "further_slide_as_it_relaxed_A": 0.0, "Al_atoms_beyond_the_formula's_per_nm2": -8.8}, "doubts": ["Some of these results are doubtful; see the notes after them."], "energy_at_the_chemical_potential_of_elemental_Al_J_m2": {"r²SCAN": 1.254, "PBEsol": 1.396, "RPBE": 1.164}, "resistance": {"r²SCAN": {"specific_resistance_fOhm_m2": 2.97, "conductance_per_fOhm_m2": 0.1781, "perfect_crystal's_ballistic_conductance_per_fOhm_m2": 0.378, "percent_of_channels_reflected": 52.9, "program's_estimate_of_the_k_sum's_error_in_the_conductance_percent": 1.3}, "PBEsol": {"specific_resistance_fOhm_m2": 3.4, "conductance_per_fOhm_m2": 0.165, "perfect_crystal's_ballistic_conductance_per_fOhm_m2": 0.376, "percent_of_channels_reflected": 56.1, "program's_estimate_of_the_k_sum's_error_in_the_conductance_percent": 1.4}, "LAK": {"specific_resistance_fOhm_m2": 2.83, "conductance_per_fOhm_m2": 0.1808, "perfect_crystal's_ballistic_conductance_per_fOhm_m2": 0.371, "percent_of_channels_reflected": 51.3, "program's_estimate_of_the_k_sum's_error_in_the_conductance_percent": 1.2}}, "its_range_across_methods_as_percent_of_their_mean": 18.4, "resistivity_that_one_such_fault_across_a_line_every_10_nm_would_add_uOhm_cm": {"r²SCAN": 29.7, "PBEsol": 34.0, "LAK": 28.3}, "copper_by_the_same_methods": {"of": "the mean of six asymmetric high-angle grain boundaries", "specific_resistance_fOhm_m2": {"r²SCAN": 0.185, "PBEsol": 0.184, "LAK": 0.19}, "this_one's_over_that": {"r²SCAN": 16, "PBEsol": 18, "LAK": 15}}, "the_fault": {"about": "In r²SCAN, against the perfect crystal with as many atoms, so that the excess volume and the changes in pairs include the change of composition. An atom is disturbed if its dozen or so nearest neighbours lie, as a root mean square, over 0.29 Å from their places on either side, where one of the wrong element counts as missing.", "repeat's_area_A2": 11.4, "excess_volume_A3_per_A2": 0.63, "disturbed_atoms_per_nm2": 35.2, "thickness_of_their_layer_A": 5.6, "change_in_pairs_within_3.14_A_per_nm2": {"Al–Al": 0.0, "Al–Sc": -35.2, "Sc–Sc": 0.0}, "shortest_distances_A": {"Al–Al": {"here": 3.37, "in_the_bulk": 3.37}, "Al–Sc": {"here": 2.92, "in_the_bulk": 2.92}, "Sc–Sc": {"here": 3.22, "in_the_bulk": 3.37}}, "roomiest_hole's_distance_to_its_atoms_A": {"here": 2.03, "in_the_bulk": 1.88}}, "structure": {"repeat_in_the_plane_A": [[3.3703, 0.0, 0.0], [0.0, 3.3703, 0.0]], "lower_crystal": {"fills_the_heights_below_A": -0.843, "vectors_A": [[-3.3703, 0.0, 0.0], [0.0, -3.3703, 0.0], [0.0, 0.0, 3.3703]], "atoms_A": [["Sc", 0.0, 0.0, 0.0], ["Al", 1.685, 1.685, -1.685]]}, "atoms_between_A": [["Sc", 0.0, 0.0, 0.0], ["Al", 1.685, 1.685, 1.684], ["Sc", 0.0, 0.0, 3.366], ["Al", 1.685, 1.686, 5.056], ["Sc", 0.0, 0.001, 6.745], ["Al", 1.685, 1.686, 8.469], ["Sc", 0.0, 0.001, 10.187], ["Sc", 1.683, 1.681, 12.352], ["Al", -0.002, 3.366, 14.069], ["Sc", 1.683, 1.68, 15.793], ["Al", -0.002, 3.366, 17.481], ["Sc", 1.684, 1.681, 19.171], ["Al", -0.002, -0.004, 20.853], ["Sc", 1.683, 1.682, 22.538]], "upper_crystal": {"fills_the_heights_above_A": 23.38, "vectors_A": [[-3.3703, 0.0, 0.0], [0.0, -3.3703, 0.0], [0.0, 0.0, 3.3703]], "atoms_A": [["Sc", 1.683, 1.682, 22.538], ["Al", 3.368, 3.367, 20.852]]}}, "notes_on_the_results": {"doubts": ["Moments lower the cell by 0.23 eV in r²SCAN (with up to 0.6 μB), 0.01 eV in PBEsol (with up to 0.4 μB) and 0.05 eV in RPBE (with up to 0.5 μB). Every method finds them, so they may well be real. The energy takes that state, unrelaxed, but the structure and the resistance are those of the higher state without spin."]}, "run_times": ["r²SCAN relaxation of the bulk, in our DFT code (2 atoms): 14 s on one H100.", "r²SCAN relaxation of the faulted cell, in our DFT code (26 atoms): 160 s on 16 vCPUs (Intel Xeon).", "r²SCAN single points of the grains' perfect crystals, in our DFT code, 2 runs (2 atoms): 10 to 36 s each on 16 vCPUs (AMD EPYC, AMD EPYC 9755).", "r²SCAN single point of the bicrystal, in our DFT code (26 atoms): 3,339 s on 16 vCPUs (Intel Xeon).", "PBEsol relaxation of the bulk, in our DFT code, 2 runs (1 to 2 atoms): 5 to 8 s each on 16 vCPUs (AMD EPYC, AMD EPYC 9755).", "PBEsol single point of the bicrystal, in our DFT code, in which at least one calculation stopped for want of memory: 1,141 s on 16 vCPUs (Intel Xeon).", "PBEsol single point of the bicrystal, in our DFT code (26 atoms): 442 s on 32 vCPUs (AMD EPYC).", "PBEsol single points of the grains' perfect crystals, in our DFT code (2 atoms): 35 s on 16 vCPUs (Intel Xeon 6975P-C).", "RPBE relaxation of the bulk, in our DFT code, 2 runs (1 to 2 atoms): 6 s each on 16 vCPUs (AMD EPYC).", "RPBE single point of the bicrystal, in our DFT code, in which at least one calculation stopped for want of memory: 508 s on 16 vCPUs (AMD EPYC).", "RPBE single point of the bicrystal, in our DFT code (26 atoms): 429 s on 32 vCPUs (AMD EPYC).", "RPBE single points of the grains' perfect crystals, in our DFT code (2 atoms): 44 s on 16 vCPUs (Intel Xeon).", "r²SCAN relaxation of the bulk, in our DFT code (1 atoms): 5 s on 16 vCPUs (AMD EPYC).", "r²SCAN single point of elemental Al, in our DFT code (1 atoms): 7 s on one H200.", "PBEsol single point of elemental Al, in our DFT code (1 atoms): 6 s on 16 vCPUs (AMD EPYC).", "RPBE single point of elemental Al, in our DFT code (1 atoms): 6 s on 16 vCPUs (AMD EPYC).", "r²SCAN transmission in our DFT code (32 atoms): 879 s on 32 vCPUs (AMD EPYC 9755).", "PBEsol transmission in our DFT code (32 atoms): 397 s on 32 vCPUs (Intel Xeon).", "LAK transmission in our DFT code (32 atoms): 8,055 s on 32 vCPUs (AMD EPYC)."]}